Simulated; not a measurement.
{"formula": "La5SnSi2", "space_group": "I4/mcm", "property": "a calculation that gave no result", "of": {"calculation": "magnetocrystalline anisotropy", "settings": {"functional": "r2SCAN", "self-consistent": false}}, "method": {"name": "magnetocrystalline anisotropy, for the crystal as relaxed in r²SCAN", "program": "dft"}, "notes": ["The remaining notes are on the crystal's structure and ground state.", "r²SCAN can give a metal moments that are too large, or that the real one lacks, and can choose the wrong order."], "structure": {"cell": {"a": 8.139, "c": 14.703}, "sites": [["La", "4c", 0, 0, 0], ["La", "16l", 0.1757, 0.6757, 0.1402], ["Sn", "4a", 0, 0, 0.25], ["Si", "8h", 0.3877, 0.8877, 0]], "relaxed_in": "r²SCAN", "starting_structure": "a calculated one from the Alexandria database"}, "ground_state": {"method": "r²SCAN", "program": "dft", "energy_above_hull_meV_per_atom": 0, "magnetic_order": "ferromagnetic"}, "notes_on_the_results": {"notes": ["The anisotropy is not settled, since the spins' response to spin–orbit coupling could not be solved."]}, "run_times": {"this_calculation": ["r²SCAN single point with force-theorem magnetic anisotropy, stopped by an error (16 atoms, 75 k-points, spin-polarised): 62 s on 16 vCPUs (AMD EPYC)."]}}